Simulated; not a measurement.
{"formula": "BaCaMg2Ga2", "space_group": "P-3m1", "property": "optical response and colour of a metal", "method": {"name": "r²SCAN", "program": "dft", "known_error": "In our tests on 21 metals, its reflectance near 633 nm missed the measured one by 4 percentage points in the median, but by 19 to 28 in copper, TiN and AuAl₂, and in an earlier test by 38 in VN."}, "notes": ["The spectrum is that of independent particles, without local fields or spin–orbit coupling. The free electrons' damping isn't calculated, but taken as 0.1 eV. The transitions between bands are smeared by 0.1 eV, and their lifetimes, which would smooth peaks and dips, are left out.", "A reflectance is a flat surface's at normal incidence, and the colour is that of its mirror reflection in daylight. They and ε are means over polarisations. The film is free-standing and has that mean ε, and the sunlight is AM1.5G. The sphere is far smaller than the wavelength, and a value for a range is a mean over photon energy. The dip is the lowest clear local minimum from 390 to 750 nm, and its place is only rough.", "The lowest plasmon is taken as the first energy at which ε₁ rises through zero with an ε₂ under 2, or under 5 if that zero is sharp. The strongest peak of energy loss can lie far higher. Over 8 eV ε₁ often grazes zero, so the plasmon can be many eV wide, and another zero could have counted. Its energy hasn't been tested against measurement."], "structure": {"cell": {"a": 4.883, "c": 8.177}, "sites": [["Ba", "1a", 0, 0, 0], ["Ca", "1b", 0, 0, 0.5], ["Mg", "2d", "1/3", "2/3", 0.318], ["Ga", "2d", "1/3", "2/3", 0.7]], "relaxed_in": "r²SCAN", "starting_structure": "a calculated one from the Alexandria database"}, "values": {"unscreened_plasma_energy_of_free_electrons_eV": 3.13, "least_unscreened_plasma_energy_over_polarisations_eV": 2.78, "polarisation_of_plasmon_and_onset": "across c", "lowest_plasmon_eV": 10.75, "interband_onset_eV": null, "reflectance_percent": {"450 nm": 52, "550 nm": 46, "633 nm": 52, "650 nm": 52}, "permittivity_at_633_nm": {"ε1": 0.59, "ε2": 16}, "dip_in_reflectance": {"wavelength_nm": 550, "reflectance_percent": 46}, "interband_ε2": {"0.5 eV": 28, "0.75 eV": 38, "1 eV": 34, "1.25 eV": 18, "1.5 eV": 13, "2 eV": 15, "3 eV": 11, "5 eV": 4.2}, "colour_CIELAB": {"L*": 75, "a*": 5, "b*": -4, "C*": 6}, "sunlight_absorbed_by_an_opaque_piece_percent": 46, "daylight_through_a_10_nm_film_percent": 30, "width_of_hyperbolic_range_eV": 0.0, "absorption_of_a_small_sphere_in_water_um2_per_um3": {"400 to 700 nm": 18, "700 to 1350 nm": 7.3}, "mean_interband_ε2_from_800_to_2500_nm": 27}, "ground_state": {"method": "r²SCAN", "program": "dft", "energy_above_hull_meV_per_atom": 32, "magnetic_order": "none"}, "notes_on_the_results": {"notes": ["The free electrons' plasma energy is 3.13 eV (3.3 across c and 2.8 along c). The plasmon is given for light polarised across c, where the crystal conducts best. That polarisation's ε₁ first rises through zero at 0.53 eV, but with an ε₂ of 41 that is too damped to count as a plasmon. The lowest zero that is sharp, or has little loss, is the plasmon at 10.75 eV.", "Up to 8 eV, the mean ε₂ of the transitions between bands has a local peak of 37 at 0.8 eV. For light polarised across c, the ε₂ of the transitions between bands is already over 1 at 0.3 eV, the lowest energy that is looked at, so no onset is given. A clear window, in which it stays under 1 just above the plasmon, is looked for only where the plasmon lies under 5 eV.", "At 633 nm, by axis, ε is −3.8 + 13i across c and 9.4 + 20i along c. Depending on the polarisation, it reflects 54% across c and 49% along c, a contrast of 5 points.", "The absorption of a small sphere of it in water has no strong, clear peak between 0.5 and 5 eV, but rises to 121 μm² per μm³ by 5 eV. The sphere's plasmon needs ε₁ near −3.5 and a small ε₂.", "From 1.28 eV to 2.23 eV, ε₁ is negative for one polarisation and positive for another, and that is the widest of several such stretches. But to count as hyperbolic it has to be larger in size than ε₂ in both, and no such range is 0.05 eV wide. Within that stretch it comes nearest at 1.38 eV, where ε is −7.1 + 17i across c and 4.5 + 9.9i along c."]}, "run_times": {"this_property": ["r²SCAN single point with independent-particle optics (6 atoms, 450 k-points, 91 bands, k·p interpolation between the k-points): 47 s on 4 vCPUs (AMD EPYC)."]}}